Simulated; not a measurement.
{"formula": "In2Te2S", "space_group": "I4_1md", "property": "infrared spectrum", "method": {"name": "r²SCAN+rVV10, from the harmonic vibrations at Γ and the Born charges, with the response to a field in r²SCAN", "program": "dft", "known_error": "In our tests of r²SCAN on 200 measured infrared and Raman lines of 41 crystals, half of the frequencies were within 1.6% and nine in ten within 7%, soft ones worst, but no intensity was compared with a measurement."}, "notes": ["By symmetry, the optical modes are 5B1 + 2B2, seen in Raman spectra alone; 4A1 + 7E, seen in both Raman and infrared spectra; and 2A2, seen in neither.", "Only a few kinds of bond are examined in naming a mode's motion, so it may also stretch others.", "The lines are at their harmonic, transverse frequencies. Stability away from Γ wasn't calculated. Intensities are areas, averaged over directions and for a mole of the formula as it's written. A relative one has the largest as 100, and is null where symmetry forbids the line. Brackets give the direction of the field that is absorbed. Only the main shares of the kinetic energy are given.", "The values leave out spin–orbit coupling.", "The remaining notes are on the crystal's structure and ground state.", "The gap in r²SCAN+rVV10 is typically 20 to 30% too narrow, by our tests."], "caution": "Some of these results are doubtful; see the notes after them.", "structure": {"cell": {"a": 7.837, "c": 12.942}, "sites": [["In", "8b", 0, 0.2445, 0], ["Te", "8b", 0, 0.2363, 0.2163], ["S", "4a", 0, 0, 0.6443]], "relaxed_in": "r²SCAN+rVV10", "starting_structure": "a calculated one from the Alexandria database"}, "values": {"infrared_active_lines": 11, "strongest_line_cm-1": 336, "its_intensity_km_per_mol": 424, "total_intensity_km_per_mol": 922, "highest_polar_longitudinal_frequency_cm-1": 350, "lines": [{"frequency_cm-1": 26, "symmetry": "B2", "relative_intensity": null, "raman_active": true, "kinetic_energy": "Te 58%, In 42%"}, {"frequency_cm-1": 33, "symmetry": "E (⊥ c)", "relative_intensity": 0, "raman_active": true, "kinetic_energy": "In 51%, Te 36%", "motion": "shifts In₂S groups"}, {"frequency_cm-1": 44, "symmetry": "E (⊥ c)", "relative_intensity": 3, "raman_active": true, "kinetic_energy": "Te 45%, In 36%, S 20%"}, {"frequency_cm-1": 53, "symmetry": "A2", "relative_intensity": null, "raman_active": false, "kinetic_energy": "In 52%, Te 48%"}, {"frequency_cm-1": 59, "symmetry": "B1", "relative_intensity": null, "raman_active": true, "kinetic_energy": "In 47%, Te 39%"}, {"frequency_cm-1": 65, "symmetry": "E (⊥ c)", "relative_intensity": 2, "raman_active": true, "kinetic_energy": "S 70%, Te 23%", "motion": "turns In₂S groups"}, {"frequency_cm-1": 91, "symmetry": "A1 (∥ c)", "relative_intensity": 6, "raman_active": true, "kinetic_energy": "In 52%, Te 40%", "motion": "bends In₂S groups"}, {"frequency_cm-1": 118, "symmetry": "B1", "relative_intensity": null, "raman_active": true, "kinetic_energy": "Te 58%, In 38%"}, {"frequency_cm-1": 122, "symmetry": "B2", "relative_intensity": null, "raman_active": true, "kinetic_energy": "In 58%, Te 42%", "motion": "turns In₂S groups"}, {"frequency_cm-1": 126, "symmetry": "A2", "relative_intensity": null, "raman_active": false, "kinetic_energy": "Te 52%, In 48%", "motion": "stretches In–Te"}, {"frequency_cm-1": 132, "symmetry": "E (⊥ c)", "relative_intensity": 43, "raman_active": true, "kinetic_energy": "In 50%, Te 48%", "motion": "stretches In–Te"}, {"frequency_cm-1": 152, "symmetry": "E (⊥ c)", "relative_intensity": 12, "raman_active": true, "kinetic_energy": "Te 62%, In 35%", "motion": "stretches In–Te"}, {"frequency_cm-1": 153, "symmetry": "A1 (∥ c)", "relative_intensity": 22, "raman_active": true, "kinetic_energy": "Te 51%, In 41%", "motion": "stretches In–Te"}, {"frequency_cm-1": 161, "symmetry": "A1 (∥ c)", "relative_intensity": 9, "raman_active": true, "kinetic_energy": "Te 58%, In 29%", "motion": "stretches In–Te"}, {"frequency_cm-1": 162, "symmetry": "B1", "relative_intensity": null, "raman_active": true, "kinetic_energy": "Te 66%, In 24%", "motion": "stretches In–Te"}, {"frequency_cm-1": 166, "symmetry": "E (⊥ c)", "relative_intensity": 3, "raman_active": true, "kinetic_energy": "In 62%, Te 36%", "motion": "stretches In–Te"}, {"frequency_cm-1": 172, "symmetry": "B1", "relative_intensity": null, "raman_active": true, "kinetic_energy": "In 61%, Te 37%", "motion": "stretches In–Te"}, {"frequency_cm-1": 286, "symmetry": "B1", "relative_intensity": null, "raman_active": true, "kinetic_energy": "S 69%, In 30%", "motion": "stretches In–S symmetrically"}, {"frequency_cm-1": 288, "symmetry": "A1 (∥ c)", "relative_intensity": 16, "raman_active": true, "kinetic_energy": "S 65%, In 34%", "motion": "stretches In–S symmetrically"}, {"frequency_cm-1": 336, "symmetry": "E (⊥ c)", "relative_intensity": 100, "raman_active": true, "kinetic_energy": "S 85%", "motion": "stretches In–S antisymmetrically"}]}, "ground_state": {"method": "r²SCAN+rVV10", "program": "dft", "energy_above_hull_meV_per_atom": 126, "magnetic_order": "none"}, "notes_on_the_results": {"notes": ["The Born charges, as means over directions and each element's atoms, are 2.55 for In, −1.64 for Te and −1.83 for S. A line's dipole needn't follow from the mean Born charges, since their principal values run from 1.76 to 3.72 for In, from −2.33 to −0.91 for Te and from −3.32 to −0.79 for S.", "In this method a strain lowers the structure's energy, so it is mechanically unstable, and these values are for it undistorted.", "The remaining notes are on the crystal's structure and ground state.", "Another structure of this formula, one from Alexandria in space group C2/m, lies 61 meV per atom below the crystal."]}, "run_times": {"this_property": ["r²SCAN+rVV10 finite-difference Γ-point phonons with their ground state (10 atoms, 75 k-points): 70 s on 16 vCPUs (AMD EPYC).", "r²SCAN DFPT permittivity and Born charges with their ground state (10 atoms, 75 k-points, 6×6×6 k-mesh for the density and further k-points of its own for the field's response): 48 s on 16 vCPUs (AMD EPYC).", "Together these used 31 vCPU-minutes."]}}